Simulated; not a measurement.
{"formula": "Ca2TaPt4Ga3", "space_group": "P-4m2", "property": "relaxed structure and formation energy", "method": {"name": "r²SCAN", "program": "our DFT code", "known_error": "On alloys and other crystals with few anions or none in our tests, it missed measured formation enthalpies by 0.05 eV per atom and volumes by 1.5% on average. Its competing phases and elements may have used any of our builds. Put on one zero, their energies agreed within 0.13 meV per atom in nine of ten, but about one magnetic run in fifty ended in another state."}, "notes": ["A learned potential took the relaxation's first steps, and DFT finished it. No distortion of lower symmetry was looked for, except any that an order of spins or orbitals brings, so the crystal may be unstable against one.", "The values with spin–orbit coupling rest on a further run, with no atom moved. All the others leave it out. In our tests on six compounds, our DFT code and VASP differed by 0.01 eV per atom on average in the coupling's effect on the formation energy.", "The hull is built from a list of measured and predicted phases of these elements, in the same method. Most of those were relaxed by a learned potential and then loosely by DFT, which in a few left the potential's cell as it was.", "In our tests the cohesive energies of 22 transition metals missed by 0.4 eV per atom on average, and a compound carries its elements' errors in proportion.", "The states at the Fermi level are averaged over about 0.1 eV.", "A label such as Pt1 counts that element's sites, in the structure's order.", "Our list of phases has no other structure of this formula, so none was compared."], "structure": {"cell": {"a": 4.13, "c": 11.071}, "sites": [["Ca", "2g", 0, 0.5, 0.2586], ["Ta", "1a", 0, 0, 0], ["Pt", "1c", 0.5, 0.5, 0.5], ["Pt", "1d", 0, 0, 0.5], ["Pt", "2g", 0, 0.5, 0.8572], ["Ga", "1b", 0.5, 0.5, 0], ["Ga", "2g", 0, 0.5, 0.6321]], "relaxed_in": "r²SCAN", "before_relaxation": {"source": "a calculated one from the Alexandria database", "space_group": "P-4m2", "cell": {"a": 4.146, "c": 11.241}, "sites": [["Ca", "2g", 0, 0.5, 0.2572], ["Ta", "1a", 0, 0, 0], ["Pt", "1c", 0.5, 0.5, 0.5], ["Pt", "1d", 0, 0, 0.5], ["Pt", "2g", 0, 0.5, 0.8566], ["Ga", "1b", 0.5, 0.5, 0], ["Ga", "2g", 0, 0.5, 0.6332]]}}, "values": {"formation_energy_eV_per_atom": -0.857, "energy_above_hull_meV_per_atom": 57, "cohesive_energy_eV_per_atom": 5.19, "band_gap_eV": 0.0, "states_at_fermi_level_per_eV_per_atom": 0.49, "unenhanced_sommerfeld_coefficient_mJ_per_K2_per_mol_of_atoms": 1.17, "density_g_per_cm3": 11.0, "volume_Å3_per_atom": 18.89, "magnetic_order": "none", "formation_energy_with_spin_orbit_eV_per_atom": -0.844, "band_gap_with_spin_orbit_eV": 0.0, "states_at_fermi_level_with_spin_orbit_per_eV_per_atom": 0.47, "dimensions_of_bonding": 3, "is_polar": false, "nearest_neighbours_Å": {"Pt–Ga": 2.49, "Ta–Pt": 2.6, "Ca–Ga": 3.16}, "neighbours": {"Ca": "6 Ga (4 at 3.16 and 2 at 3.53 Å), 8 Pt (4 at 3.19 and 4 at 3.38 Å) and 2 Ta at 3.53 Å", "Ta": "4 Pt at 2.60 Å, 4 Ga at 2.92 Å and 4 Ca at 3.53 Å [distorted cuboctahedron]", "Pt1 and Pt2": "4 Ga at 2.53 Å, 4 Pt at 2.92 Å and 4 Ca at 3.38 Å [distorted cuboctahedron]", "Pt3": "3 Ga (1 at 2.49 and 2 at 2.60 Å), 2 Ta at 2.60 Å and 4 Ca at 3.19 Å", "Ga1": "4 Pt at 2.60 Å, 4 Ta at 2.92 Å and 4 Ca at 3.53 Å [distorted cuboctahedron]", "Ga2": "5 Pt (1 at 2.49 and 4 at 2.53 Å) and 4 Ca at 3.16 Å"}, "lowest_mixture_of_other_formulas": [{"formula": "CaPt2Ga2", "space_group": "P4/nmm", "share_of_atoms": 0.5, "formation_energy_eV_per_atom": -0.955, "structure_is_from": "OQMD"}, {"formula": "Ca2Pt2Ga", "space_group": "C2/c", "share_of_atoms": 0.25, "formation_energy_eV_per_atom": -1.052, "structure_is_from": "the Materials Project"}, {"formula": "TaPtGa", "space_group": "F-43m", "share_of_atoms": 0.15, "formation_energy_eV_per_atom": -0.692, "structure_is_from": "OQMD"}, {"formula": "TaPt", "space_group": "P4/mmm", "share_of_atoms": 0.1, "formation_energy_eV_per_atom": -0.69, "structure_is_by_analogy": true}], "energy_above_that_mixture_meV_per_atom": 57}, "notes_on_the_results": {"notes": ["The formation energy is relative to fcc Ca, bcc Ta, fcc Pt and α-Ga.", "No lower state came from starting with parallel or opposed spins."]}, "run_times": {"relaxation_and_ground_state": ["The learned potential PET-MAD, first guess at the structure, which DFT may not use (10 atoms): 14 s on 4 vCPUs (AMD EPYC).", "Our DFT code, r²SCAN single point, 8 runs (10 atoms): from 13 s (200 k-points, light settings) to 31 s (432 k-points) on 4 vCPUs (AMD EPYC), summing to 2.9 min.", "Our DFT code, r²SCAN single point, 3 runs (20 atoms, spin-polarised, light settings): from 17 s (100 k-points) to 27 s (128 k-points) on 16 vCPUs (AMD EPYC), summing to 61 s.", "Our DFT code, r²SCAN relaxation (10 atoms, 196 k-points, 6 steps): 29 s on 4 vCPUs (AMD EPYC).", "Our DFT code, r²SCAN single point with band energies (10 atoms, 256 k-points, bands at 115 k-points): 13 s on 16 vCPUs (AMD EPYC).", "Our DFT code, r²SCAN single point with density of states (10 atoms, 147 k-points, 1,176-point k-mesh for the density of states): 32 s on 4 vCPUs (AMD EPYC).", "Our DFT code, r²SCAN+SOC single point with density of states (10 atoms, 147 k-points, 1,176-point k-mesh for the density of states): 39 s on 16 vCPUs (AMD EPYC).", "Together these used 47 vCPU-minutes."]}}